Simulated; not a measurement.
{"formula": "PdP2O6", "space_group": "Pmna", "property": "lattice thermal conductivity", "of": {"temperature_K": 600}, "method": {"name": "the phonons' Boltzmann equation with three-phonon, four-phonon and isotope scattering, and wave-like tunnelling between branches, on forces from r²SCAN", "program": "The DFT code, phono3py 4.13 and FourPhonon 1.3, with our own scripts for the force constants", "known_error": "In our test of r²SCAN near 300 K on 44 crystals that are bonded in three dimensions, it lay typically 13% above single crystals' measured values and 50% above polycrystals', and one in ten was off by a factor of 2."}, "notes": ["The conductivity is a mean over directions, for the perfect lattice as it is at 0 K, whether or not that survives to this temperature.", "The force constants were fitted to the forces in 78 randomly displaced supercells, with Born charges found by perturbation theory with r²SCAN.", "The strongest bonds set the cubic forces' share, which says little of a loosely held atom.", "The carriers' medians are weighted by the heat that each mode carries, and that of the free path needn't be the product of the other two. These medians follow whichever modes still carry the heat, so more scattering can raise them.", "Branches are counted from the lowest at each wavevector.", "The phonons' mesh has 363 wavevectors, and a listed mode's share of the heat is that of all its equivalent wavevectors together. The modes nearest Γ also stand for the longer waves that the mesh misses, so their shares, and those of the lowest frequencies, depend on the mesh. The four-phonon rates are sampled at random, so the lifetime and share of a mode that is scattered mostly that way can be far off.", "Tunnelling between branches is in the conductivity, and is left out of the shares of the heat and of the medians.", "The grains' walls are taken to scatter every phonon. The values by axis within one grain have the bulk crystal's tunnelling.", "An element's sites are numbered in the order in which the structure lists them.", "Wavevectors q are in the reciprocal axes of the conventional cell.", "The remaining notes are on the crystal's structure and ground state.", "In our tests on compounds of Rh, Ir, Pd, Pt or Au with oxygen or a halogen, the gap in r²SCAN was typically 30 to 50% narrower than HSE06's, which may itself be too wide."], "caution": "Some of these results are doubtful; see the notes after them.", "structure": {"cell": {"a": 12.493, "b": 4.583, "c": 4.271}, "sites": [["Pd", "2a", 0, 0, 0], ["P", "4f", 0.1722, 0.5, 0], ["O", "4g", 0.25, 0.3523, 0.25], ["O", "8i", 0.1135, 0.2642, 0.8287]], "relaxed_in": "r²SCAN", "starting_structure": "a measured one from the Crystallography Open Database"}, "values": {"conductivity_W_per_m_K": 6.7, "conductivity_by_axis_W_per_m_K": {"a": 5.0, "b": 9.1, "c": 6.0}, "isotopically_pure_conductivity_W_per_m_K": 6.8, "conductivity_in_100_nm_grains_W_per_m_K": 5.2, "conductivity_by_axis_within_one_100_nm_grain_W_per_m_K": {"a": 4.0, "b": 7.0, "c": 4.5}, "frequency_below_which_heat_is_carried_in_100_nm_grains_cm-1": {"50%": 90, "90%": 321}, "percent_of_heat_by_the_lowest_three_branches_in_100_nm_grains": 43, "lattice_thermal_diffusivity_mm2_per_s": 2.6, "isochoric_heat_capacity_MJ_per_m3_K": 2.58, "heat_carriers": {"median_free_path_nm": 19, "median_speed_km_per_s": 2.8, "median_lifetime_ps": 6.7, "percent_of_heat_capacity_that_carries_half_the_heat": 2.4}, "frequency_below_which_heat_is_carried_cm-1": {"50%": 73, "90%": 226}, "percent_of_heat_by_frequency_cm-1": {"0 to 100": 64, "100 to 200": 23, "200 to 300": 5, "300 to 400": 2, "400 to 500": 1, "500 to 600": 1, "over 600": 4}, "percent_of_heat_by_branch": {"1": 19, "2": 18, "3": 15, "4": 8, "5": 6, "6": 3, "7 to 54": 31}, "modes_that_carry_the_most_heat": [{"branch": 3, "at": "q = (0, 1/11, 0)", "equivalent_wavevectors": 2, "frequency_cm-1": 29, "speed_km_per_s": 4.3, "lifetime_ps": 55, "percent_of_heat": 2.4}, {"branch": 2, "at": "q = (0, 1/11, 1/11)", "equivalent_wavevectors": 4, "frequency_cm-1": 31, "speed_km_per_s": 3.2, "lifetime_ps": 44, "percent_of_heat": 1.9}, {"branch": 4, "at": "q = (1/3, 0, 0)", "equivalent_wavevectors": 2, "frequency_cm-1": 60, "speed_km_per_s": 6.6, "lifetime_ps": 12, "percent_of_heat": 1.9}, {"branch": 1, "at": "q = (1/3, 1/11, 1/11)", "equivalent_wavevectors": 8, "frequency_cm-1": 35, "speed_km_per_s": 2.8, "lifetime_ps": 25, "percent_of_heat": 1.7}, {"branch": 3, "at": "q = (0, 0, 1/11)", "equivalent_wavevectors": 2, "frequency_cm-1": 29, "speed_km_per_s": 3.4, "lifetime_ps": 56, "percent_of_heat": 1.7}, {"branch": 3, "at": "q = (0, 1/11, 1/11)", "equivalent_wavevectors": 4, "frequency_cm-1": 34, "speed_km_per_s": 3.4, "lifetime_ps": 32, "percent_of_heat": 1.6}, {"branch": 2, "at": "q = (0, 0, 1/11)", "equivalent_wavevectors": 2, "frequency_cm-1": 15, "speed_km_per_s": 2.1, "lifetime_ps": 130, "percent_of_heat": 1.5}, {"branch": 1, "at": "q = (0, 1/11, 1/11)", "equivalent_wavevectors": 4, "frequency_cm-1": 24, "speed_km_per_s": 3.2, "lifetime_ps": 31, "percent_of_heat": 1.4}], "heat_capacity_weighted_anharmonic_linewidth_percent_of_frequency": 2.5, "cubic_forces_at_classical_thermal_displacements_percent_of_harmonic": 18, "four_phonon_percent_of_heat_carrying_phonons_scattering": 25, "tunnelling_percent_of_conductivity": 7}, "ground_state": {"method": "r²SCAN", "program": "dft", "energy_above_hull_meV_per_atom": 0, "magnetic_order": "none"}, "notes_on_the_results": {"notes": ["The conductivity would be 38% higher without four-phonon scattering, and 1% lower in the relaxation-time approximation.", "Our own correction for the longest sound waves, which phono3py's mesh samples poorly, gives 9% of the conductivity.", "Tunnelling isn't calculated again for the mean values without four-phonon scattering, with one isotope of each element and in grains, but is held at 0.44 W/(m K).", "By the fitted force constants, the lowest optical mode at Γ is 49 cm⁻¹, moving the atoms mostly along c, with 59% of its kinetic energy on O (30% on O1 and 29% on O2) and 41% on P; and the lowest mode of the waves that double the cell, at q = (1/2, 0, 0), is 20 cm⁻¹, moving the atoms mostly along c, with 43% of its kinetic energy on O (28% on O2 and 16% on O1), 29% on Pd and 28% on P. Under 40 cm⁻¹ the fit can be off by tens of cm⁻¹, and can hide a weak instability.", "In its harmonic spectrum, by frozen waves, a mode at Γ or on the zone's boundary is too soft, beside the calculation's noise, to be sure of its frequency or that it's real."]}, "run_times": {"this_property": ["Drawing of randomly displaced supercells: 3 s on 4 vCPUs (AMD EPYC).", "r²SCAN single point, 54 runs: from 8 s (90 atoms, 3 k-points) to 20 s (90 atoms, 2×2×2 k-mesh) on 16 vCPUs (AMD EPYC), summing to 11 min.", "r²SCAN single point, 28 runs: from 16 s (54 atoms, 4 k-points) to 27 s (90 atoms, 2 k-points) on 4 vCPUs (AMD EPYC), summing to 9.5 min.", "r²SCAN DFPT permittivity and Born charges with their ground state (18 atoms, 72 k-points, further k-points of its own for the field's response): 15 s on 16 vCPUs (AMD EPYC).", "phono3py and FourPhonon, phonon Boltzmann transport with three-phonon scattering and randomly sampled four-phonon processes, after a fit of force constants to given forces (18 atoms, 363 three-phonon q-points): 3.1 min on 16 vCPUs (AMD EPYC).", "Together these used 4.4 vCPU-hours."]}}